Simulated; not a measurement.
{"formula": "V6CoRh5", "space_group": "Immm", "property": "Bader charges", "method": {"name": "r²SCAN, with Bader's analysis of the density", "program": "our DFT code", "known_error": "In our tests on over 100 crystals, our DFT code's and VASP's mean charges of an element differed by 0.01 e in the median, and by about 0.3 e at most, in perchlorates, where our DFT code's match a calculation with all the electrons."}, "notes": ["Sites are numbered by element in the order of the structure's list, and are given only where an element's atoms differ by 0.05 e or more.", "A Bader charge is not an oxidation state: in a salt it's usually smaller, and in an alloy it also counts how the atoms share the space.", "Our own script averages the atoms' charges, and gives any maximum of the density on a bond between two like atoms of a non-metal or metalloid to those atoms.", "Electrons between the atoms, as in an electride, count as an atom's unless the density has a maximum there.", "The remaining notes are on the crystal's structure and ground state.", "r²SCAN puts the magnetic metals Cr, Fe and Co too low in energy beside many of their compounds, so one that has been made can seem unstable, most of all where that element is among its competing phases.", "r²SCAN can give a metal moments that are too large, or that the real one lacks, and can choose the wrong order."], "caution": "The crystal's structure or ground state is in some doubt; see the notes after the results.", "values": {"mean_charges_e": {"V": 1.02, "Co": -0.6, "Rh": -1.1}, "charges_of_unlike_sites_e": {"V1": 0.98, "V2": 1.03, "Rh1": -1.06, "Rh2": -1.18, "Rh3": -1.04}, "mean_basin_volumes_Å3": {"V": 9.9, "Co": 13.3, "Rh": 17.2}}, "structure": {"cell": {"a": 3.845, "b": 7.173, "c": 11.522}, "sites": [["V", "4g", 0, 0.2422, 0], ["V", "8l", 0, 0.2537, 0.3359], ["Co", "2b", 0, 0.5, 0.5], ["Rh", "2c", 0.5, 0.5, 0], ["Rh", "4i", 0, 0, 0.1643], ["Rh", "4j", 0.5, 0, 0.3323]], "relaxed_in": "r²SCAN", "starting_structure": "a calculated one from the Alexandria database"}, "ground_state": {"method": "r²SCAN", "program": "our DFT code", "energy_above_hull_meV_per_atom": 54, "magnetic_order": "ferrimagnetic", "kind_of_order_is_decided_in_this_method": false}, "notes_on_the_results": {"notes": ["The remaining notes are on the crystal's structure and ground state.", "The magnetic order is undecided, since the lowest states are too close to rank with confidence."]}, "run_times": {"this_property": ["Our DFT code, r²SCAN single point with Bader charges (12 atoms, 720 k-points, spin-polarised): 65 s on 16 vCPUs (AMD EPYC)."]}}